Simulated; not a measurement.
{"material": "amorphous SiO₂/largely crystalline HfO₂ with an oxide layer of 50% Pr and 50% W", "family": "dipole layers between amorphous silica and largely crystalline hafnia", "design": {"dopant": "Pr", "codopant": "W", "share": 50}, "added_cations_1e14_per_cm2": {"Pr": 3.63, "W": 3.63}, "method": "Learned potentials made this structure. NEP89 quenched the two films, and PET-MAD relaxed them, and then, with every mass set to 25 u, melted the middle of the stack at 5000 K, held it at 3200 K for 4.5 ps, cooled it to 1400 K in 9 ps and then to 100 K, and relaxed it. r²SCAN in our DFT code at 500 eV (PAW, Γ point, dipole correction) then relaxed it for up to 12 steps, towards 0.12 eV/Å. Atoms tagged 0 stayed where the potentials put them, and those tagged 2 moved as one body. The undoped stacks' and crystalline oxides' values were calculated beforehand in our DFT code, with the same PAW files. A threshold shift is the vacuum step of a blank, which is the same stack with a layer of HfO₂, less this stack's. The learned potential is poor for open 4f shells, so it melted La in place of Pr, and only the DFT relaxation tells the two apart. There Pr is trivalent, with its 4f electrons held in the core, so their levels are left out of the gap.", "check_against_measurements": "This method missed its check: for six elements, differences between mean shifts were 0.32 V off, where 0.25 was allowed and predicting no change gives 0.44. That supports a large change's direction, and not its size. The other quantities are unchecked. No measured shift was compared for Pr. No measured shift was compared for W.", "limits": "There is no silicon channel, gate metal or fixed charge, and the layer was put at the interface by hand. The potentials have no explicit long-range electrostatics. PET-MAD's energies favour large dipoles more than r²SCAN's do, so it probably exaggerates differences between layers. The slab's free faces can set its gap. The melt's height is fixed by an assumed volume for each oxide, which the added thickness mostly repeats.", "note": "This is one small glass. Its step scatters from glass to glass by 0.6 to 1.2 V, depending on the layer, so only the mean of many is a prediction. A state's shares are as our DFT code divides it among the atoms, and another division would give other shares.", "caution": "Some of these results are doubtful; see the notes after them.", "zero_of_the_shifts": "The blank only adds HfO₂ to HfO₂, which should shift nothing, yet its vacuum step lies 0.26 ± 0.05 V from that of the stack with no layer, for an unknown cause. So the zero of these shifts is unsure by about that much, and those from the blank were mostly more negative than the measured ones.", "threshold_shift_of_all_cells_V": {"mean": -0.408, "standard_error": 0.081, "cells": 127, "mean_from_the_stack_with_no_layer": -0.145}, "r2SCAN": {"vacuum_step_hafnia_less_silica_eV": -0.803, "slab_gap_eV": 3.233, "highest_filled_state_shares": {"Si": 0.0, "O": 0.95, "Hf": 0.05, "Pr": 0.0, "W": 0.0}, "lowest_empty_state_shares": {"Si": 0.0, "O": 0.38, "Hf": 0.05, "Pr": 0.02, "W": 0.55}, "threshold_shift_V": -0.593, "largest_force_left_eV_per_angstrom": 0.317, "dopants": {"Pr": {"effective_coordination_number": 5.99, "oxygen_bond_angstrom": 2.442, "share_of_its_oxygens_on_Si": 0.5, "share_of_its_oxygens_on_Hf": 0.2}, "W": {"effective_coordination_number": 4.31, "oxygen_bond_angstrom": 1.827, "share_of_its_oxygens_on_Si": 0.11, "share_of_its_oxygens_on_Hf": 0.47}}, "Si_O_Si_bridges": 43, "oxygens_on_one_Si": 10, "O_O_bonds": 0}, "structure_from_the_learned_potentials": {"cell_angstrom": [10.5, 10.5, 30.0], "elements": "Si O O Si O O O O O O O O O O Si O O O O Si O Si O Si O O O Si O O Si O Si Si O O O O O Si O O Si Si Si Si Si O O O O O O Si Si O O O Si Si Si Si O O O O O O Si Si O O O O Hf O O Hf Hf O O Hf O O O O O Hf Hf O O Hf Hf O O Hf O O O O O Hf O O O Hf Hf Hf O O Hf O O O Hf O O O O O O O O Hf O Hf Hf Hf Hf O O O O O O O O Hf Hf Hf Hf O O O O Pr O W Pr W Pr O O O O Pr W O O O O O O O O W O O O O", "tags": "10011111001101001000000010101101100110010001010000011001001111001111100122122122222111111222112121112121222112121222112211221121211122121222111111111111111111111111111111", "positions_angstrom": [[5.448, 4.812, 9.965], [6.033, 1.217, 6.443], [3.886, 8.082, 8.759], [6.146, 5.589, 12.675], [0.501, 2.122, 11.65], [0.347, 5.039, 12.71], [10.472, 0.876, 9.263], [4.141, 4.112, 10.59], [4.447, 2.524, 8.169], [1.002, 2.716, 5.406], [4.798, 6.237, 13.343], [8.156, 2.241, 11.608], [8.086, 0.843, 8.129], [1.666, 7.826, 10.005], [3.244, 1.565, 8.699], [6.092, 9.52, 7.975], [1.71, 8.452, 12.845], [9.304, 9.105, 8.177], [6.905, 5.936, 6.171], [1.547, 9.244, 6.01], [5.449, 5.414, 8.422], [9.769, 4.477, 8.638], [0.288, 3.91, 7.538], [2.596, 6.413, 6.133], [6.266, 0.579, 12.031], [10.462, 9.365, 5.73], [8.324, 10.278, 10.418], [6.982, 0.121, 7.145], [7.415, 6.362, 13.436], [6.017, 5.906, 11.067], [2.14, 1.703, 6.021], [8.616, 4.883, 11.372], [7.158, 7.839, 14.142], [4.805, 9.402, 8.946], [7.857, 9.764, 6.077], [9.005, 3.264, 9.343], [10.265, 7.267, 11.632], [8.753, 5.523, 7.948], [1.642, 5.239, 5.535], [2.635, 9.704, 13.571], [5.622, 3.816, 6.27], [9.032, 7.354, 6.114], [8.516, 5.862, 6.384], [7.896, 0.662, 11.7], [4.952, 2.414, 6.619], [0.933, 1.034, 10.59], [9.152, 8.893, 6.542], [4.192, 6.049, 6.113], [2.104, 0.169, 5.469], [2.278, 7.878, 5.428], [9.487, 4.816, 5.523], [2.518, 1.535, 10.174], [0.795, 9.971, 11.096], [5.515, 5.344, 6.786], [2.284, 7.912, 8.51], [5.315, 9.31, 10.481], [2.138, 6.531, 7.688], [2.01, 1.713, 7.657], [9.131, 0.011, 9.022], [0.974, 8.393, 11.353], [10.129, 5.573, 11.365], [8.074, 3.523, 10.636], [3.814, 0.082, 8.537], [1.738, 9.137, 7.613], [0.104, 5.263, 9.838], [6.115, 1.51, 18.999], [6.58, 3.619, 10.056], [4.051, 9.726, 12.73], [5.486, 9.601, 12.055], [0.465, 4.179, 5.948], [3.65, 2.209, 5.671], [6.444, 8.67, 12.929], [7.17, 10.167, 24.528], [1.922, 3.156, 24.545], [7.052, 8.362, 20.429], [1.922, 10.16, 24.533], [4.365, 6.653, 24.594], [1.834, 8.472, 20.359], [5.794, 3.156, 23.054], [9.609, 3.16, 24.591], [7.169, 3.163, 24.521], [0.549, 10.161, 23.061], [9.611, 6.663, 24.585], [0.988, 0.417, 18.733], [8.75, 10.5, 12.88], [9.006, 9.295, 17.844], [0.948, 3.026, 20.868], [4.826, 10.368, 19.27], [7.284, 5.076, 20.404], [1.922, 6.663, 24.544], [4.365, 3.15, 24.589], [0.551, 3.162, 23.07], [4.83, 3.36, 19.149], [3.26, 4.554, 19.544], [9.934, 4.91, 22.776], [2.596, 7.855, 16.596], [1.958, 8.408, 22.581], [5.892, 8.668, 18.843], [3.214, 10.017, 20.48], [6.158, 4.948, 18.679], [7.206, 8.41, 22.576], [1.507, 4.825, 20.249], [9.933, 8.412, 22.77], [8.296, 6.249, 16.95], [1.961, 4.913, 22.588], [8.464, 8.411, 24.158], [3.214, 1.403, 24.167], [6.215, 6.333, 16.978], [2.272, 6.469, 15.008], [7.208, 4.918, 22.572], [1.937, 1.238, 20.4], [4.365, 10.153, 24.592], [8.489, 9.994, 20.527], [9.611, 10.161, 24.584], [8.461, 1.411, 24.155], [7.205, 1.411, 22.57], [8.395, 3.438, 20.419], [9.018, 1.344, 19.007], [9.933, 1.414, 22.771], [4.678, 1.404, 22.77], [0.038, 8.38, 19.492], [6.151, 3.983, 13.043], [4.683, 4.907, 22.779], [3.214, 8.403, 24.167], [0.626, 10.204, 20.978], [3.943, 5.392, 14.852], [8.461, 4.91, 24.159], [9.59, 7.29, 18.04], [5.795, 10.156, 23.059], [5.886, 3.31, 20.882], [2.645, 8.089, 18.597], [8.608, 8.522, 14.499], [1.958, 1.415, 22.582], [4.682, 8.404, 22.776], [1.167, 6.627, 20.964], [7.171, 6.662, 24.538], [3.585, 1.782, 19.465], [0.552, 6.661, 23.067], [5.8, 6.657, 23.064], [3.217, 4.904, 24.172], [7.536, 1.625, 20.416], [6.337, 7.707, 15.507], [4.15, 6.557, 16.714], [6.045, 6.678, 21.009], [2.231, 1.801, 15.887], [4.297, 2.617, 12.284], [7.485, 0.422, 15.789], [9.826, 10.238, 19.169], [7.029, 2.859, 15.303], [3.896, 1.453, 16.194], [0.091, 6.777, 14.382], [8.275, 6.812, 19.718], [4.145, 0.018, 17.263], [0.699, 2.926, 17.836], [9.118, 1.957, 14.518], [0.865, 2.691, 13.817], [8.899, 0.088, 14.769], [5.989, 10.197, 20.952], [2.13, 0.708, 13.369], [0.051, 5.378, 18.669], [3.191, 3.762, 13.98], [2.829, 9.237, 15.117], [4.922, 1.511, 14.715], [0.572, 7.47, 16.686], [4.609, 2.866, 17.073], [10.083, 4.109, 17.312], [0.082, 4.55, 15.648], [10.428, 10.276, 15.504], [8.475, 3.371, 17.171], [5.845, 4.876, 15.728]]}, "structure_after_r2SCAN": {"cell_angstrom": [10.5, 10.5, 30.0], "elements": "Si O O Si O O O O O O O O O O Si O O O O Si O Si O Si O O O Si O O Si O Si Si O O O O O Si O O Si Si Si Si Si O O O O O O Si Si O O O Si Si Si Si O O O O O O Si Si O O O O Hf O O Hf Hf O O Hf O O O O O Hf Hf O O Hf Hf O O Hf O O O O O Hf O O O Hf Hf Hf O O Hf O O O Hf O O O O O O O O Hf O Hf Hf Hf Hf O O O O O O O O Hf Hf Hf Hf O O O O Pr O W Pr W Pr O O O O Pr W O O O O O O O O W O O O O", "tags": "10011111001101001000000010101101100110010001010000011001001111001111100122122122222111111222112121112121222112121222112211221121211122121222111111111111111111111111111111", "positions_angstrom": [[5.364, 4.761, 9.949], [6.033, 1.217, 6.443], [3.886, 8.082, 8.759], [5.864, 5.524, 12.691], [0.453, 2.189, 11.519], [0.314, 5.119, 12.618], [10.469, 0.893, 9.182], [4.071, 3.988, 10.51], [4.447, 2.524, 8.169], [1.002, 2.716, 5.406], [4.476, 6.06, 13.362], [8.136, 2.296, 11.602], [8.086, 0.843, 8.129], [1.656, 7.85, 9.999], [3.244, 1.565, 8.699], [6.092, 9.52, 7.975], [1.654, 8.557, 12.788], [9.304, 9.105, 8.177], [6.905, 5.936, 6.171], [1.547, 9.244, 6.01], [5.449, 5.414, 8.422], [9.769, 4.477, 8.638], [0.288, 3.91, 7.538], [2.596, 6.413, 6.133], [6.242, 0.64, 12.027], [10.462, 9.365, 5.73], [8.294, 10.316, 10.382], [6.982, 0.121, 7.145], [7.137, 6.328, 13.424], [5.816, 5.868, 11.088], [2.14, 1.703, 6.021], [8.578, 4.954, 11.316], [6.997, 7.852, 14.043], [4.805, 9.402, 8.946], [7.857, 9.764, 6.077], [9.012, 3.271, 9.353], [10.2, 7.341, 11.566], [8.753, 5.523, 7.948], [1.642, 5.239, 5.535], [2.553, 9.828, 13.521], [5.622, 3.816, 6.27], [9.032, 7.354, 6.114], [8.516, 5.862, 6.384], [7.867, 0.712, 11.65], [4.952, 2.414, 6.619], [0.902, 1.07, 10.514], [9.152, 8.893, 6.542], [4.192, 6.049, 6.113], [2.104, 0.169, 5.469], [2.278, 7.878, 5.428], [9.487, 4.816, 5.523], [2.515, 1.512, 10.174], [0.732, 10.02, 11.031], [5.515, 5.344, 6.786], [2.284, 7.912, 8.51], [5.271, 9.381, 10.474], [2.138, 6.531, 7.688], [2.01, 1.713, 7.657], [9.131, 0.015, 9.002], [0.929, 8.452, 11.303], [10.087, 5.647, 11.288], [8.042, 3.571, 10.609], [3.814, 0.082, 8.537], [1.738, 9.137, 7.613], [0.104, 5.309, 9.795], [5.483, 2.135, 18.627], [6.572, 3.65, 9.997], [3.999, 9.87, 12.712], [5.428, 9.687, 12.03], [0.465, 4.179, 5.948], [3.65, 2.209, 5.671], [6.349, 8.668, 12.806], [6.559, 10.713, 24.224], [1.311, 3.702, 24.241], [6.419, 8.902, 20.082], [1.311, 10.706, 24.229], [3.754, 7.199, 24.29], [1.315, 8.968, 20.09], [5.183, 3.702, 22.75], [8.998, 3.706, 24.287], [6.558, 3.709, 24.218], [-0.062, 10.707, 22.758], [9.0, 7.209, 24.281], [0.308, 0.989, 18.427], [8.757, 10.506, 12.788], [8.394, 9.7, 17.6], [0.325, 3.572, 20.612], [4.207, 10.984, 18.986], [6.727, 5.598, 20.152], [1.31, 7.209, 24.24], [3.754, 3.697, 24.285], [-0.06, 3.708, 22.766], [4.161, 3.934, 18.874], [2.671, 5.174, 19.285], [9.323, 5.457, 22.472], [2.328, 7.951, 16.49], [1.347, 8.954, 22.278], [5.245, 9.327, 18.566], [2.582, 10.587, 20.149], [5.682, 5.318, 18.45], [6.595, 8.956, 22.273], [0.882, 5.357, 19.954], [9.322, 8.958, 22.466], [8.13, 6.293, 16.723], [1.35, 5.459, 22.285], [7.853, 8.957, 23.855], [2.603, 1.949, 23.863], [5.996, 6.401, 16.719], [2.002, 6.461, 15.024], [6.597, 5.464, 22.269], [1.267, 1.804, 20.077], [3.754, 10.699, 24.288], [7.935, 10.387, 20.271], [9.0, 10.707, 24.281], [7.85, 1.957, 23.852], [6.594, 1.958, 22.266], [7.796, 3.942, 20.145], [8.333, 1.782, 18.735], [9.322, 1.96, 22.468], [4.067, 1.95, 22.466], [-0.402, 8.879, 19.105], [5.955, 3.905, 12.97], [4.072, 5.453, 22.475], [2.602, 8.949, 23.863], [0.017, 10.713, 20.664], [3.615, 5.319, 14.958], [7.85, 5.457, 23.855], [9.169, 7.752, 17.744], [5.184, 10.703, 22.755], [5.271, 3.838, 20.598], [2.247, 8.433, 18.418], [8.47, 8.495, 14.385], [1.347, 1.962, 22.278], [4.07, 8.951, 22.472], [0.538, 7.159, 20.691], [6.56, 7.208, 24.234], [2.967, 2.384, 19.279], [-0.059, 7.208, 22.763], [5.189, 7.203, 22.76], [2.606, 5.45, 23.868], [6.859, 2.172, 20.113], [6.145, 7.875, 15.384], [3.95, 6.694, 16.603], [5.458, 7.212, 20.696], [1.43, 2.051, 15.665], [3.968, 2.533, 12.301], [7.127, 0.41, 15.455], [9.204, 10.706, 18.905], [6.756, 2.834, 15.037], [3.176, 2.116, 15.802], [-0.095, 6.906, 14.227], [7.612, 7.353, 19.281], [3.518, 0.864, 17.018], [0.182, 3.613, 17.788], [8.904, 1.976, 14.428], [0.478, 2.901, 13.669], [8.697, 0.115, 14.67], [5.418, 10.84, 20.638], [2.102, 0.859, 13.32], [-0.547, 5.904, 18.49], [2.823, 3.651, 14.088], [2.657, 9.31, 15.049], [4.598, 1.858, 14.63], [0.248, 7.7, 16.48], [3.555, 3.657, 16.727], [9.464, 4.609, 17.046], [-0.434, 4.782, 15.345], [10.161, 10.295, 15.51], [8.017, 3.612, 16.882], [5.638, 4.898, 15.587]]}, "notes_on_the_results": {"known_limit": "Where our DFT code holds a lanthanide's 4f shell in the core, it uses pslibrary's PAW files with an added f projector. That projector was set by agreement with VASP, so a repeat in VASP isn't wholly independent. "}, "run_times": ["melt and quench of 2 cells with the learned potential PET-MAD, 64 runs (170 atoms): 2,576 to 5,684 s each on 4 vCPUs (AMD EPYC, Intel Xeon).", "r²SCAN relaxation in our DFT code, 128 runs (170 atoms): 158 to 1,750 s each on 16 vCPUs (AMD EPYC, Intel Xeon).", "HSE06 single point in our DFT code, 4 runs (170 atoms): 580 to 999 s each on 16 vCPUs (AMD EPYC, Intel Xeon)."]}